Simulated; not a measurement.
{"formula": "LaY4Pd5", "space_group": "P4/mmm", "property": "relaxed structure and formation energy", "method": {"name": "r²SCAN", "program": "dft", "known_error": "On alloys and other crystals with few anions or none in our tests, it missed measured formation enthalpies by 0.05 eV per atom and volumes by 1.5% on average. Its competing phases and elements may have used any of our builds. Put on one zero, their energies agreed within 0.13 meV per atom in nine of ten, but about one magnetic run in fifty ended in another state."}, "notes": ["A learned potential took the relaxation's first steps, and DFT finished it. No distortion of lower symmetry was looked for, except any that an order of spins or orbitals brings, so the crystal may be unstable against one.", "The hull is built from a list of measured and predicted phases of these elements, in the same method. Most of those were relaxed by a learned potential and then loosely by DFT, which in a few left the potential's cell as it was.", "In our tests the cohesive energies of 22 transition metals missed by 0.4 eV per atom on average, and a compound carries its elements' errors in proportion.", "The states at the Fermi level are averaged over about 0.1 eV.", "A label such as Y1 counts that element's sites, in the structure's order.", "The formation energy is relative to double hcp La, hcp Y (ferromagnetic in r²SCAN, unlike the real metal; the moments lower that metal by about 40 meV per Y atom) and fcc Pd (ferromagnetic in r²SCAN, unlike the real metal; the moments lower that metal by about 10 meV per Pd atom).", "Our list of phases has no other structure of this formula, so none was compared."], "structure": {"cell": {"a": 3.519, "c": 17.771}, "sites": [["La", "1a", 0, 0, 0], ["Y", "2g", 0, 0, 0.2066], ["Y", "2g", 0, 0, 0.4024], ["Pd", "1d", 0.5, 0.5, 0.5], ["Pd", "2h", 0.5, 0.5, 0.1148], ["Pd", "2h", 0.5, 0.5, 0.3055]], "relaxed_in": "r²SCAN", "before_relaxation": {"source": "a calculated one from the Alexandria database", "space_group": "P4/mmm", "cell": {"a": 3.511, "c": 18.118}, "sites": [["La", "1a", 0, 0, 0], ["Y", "2g", 0, 0, 0.2061], ["Y", "2g", 0, 0, 0.4022], ["Pd", "1d", 0.5, 0.5, 0.5], ["Pd", "2h", 0.5, 0.5, 0.1128], ["Pd", "2h", 0.5, 0.5, 0.3045]]}}, "values": {"formation_energy_eV_per_atom": -0.862, "energy_above_hull_meV_per_atom": 43, "cohesive_energy_eV_per_atom": 4.95, "band_gap_eV": 0.0, "states_at_fermi_level_per_eV_per_atom": 0.62, "unenhanced_sommerfeld_coefficient_mJ_per_K2_per_mol_of_atoms": 1.45, "density_g_per_cm3": 7.75, "volume_Å3_per_atom": 22.01, "magnetic_order": "none", "dimensions_of_bonding": 3, "is_polar": false, "nearest_neighbours_Å": {"Y–Pd": 2.98, "La–Pd": 3.22}, "neighbours": {"La": "8 Pd at 3.22 Å, 4 La at 3.52 Å and 2 Y at 3.67 Å", "Y1": "8 Pd (4 at 2.98 and 4 at 3.05 Å), 5 Y (1 at 3.48 and 4 at 3.52 Å) and 1 La at 3.67 Å", "Y2": "8 Pd at 3.03 Å and 6 Y (1 at 3.47, 1 at 3.48 and 4 at 3.52 Å)", "Pd1": "8 Y at 3.03 Å and 6 Pd (2 at 3.46 and 4 at 3.52 Å)", "Pd2": "4 Y at 2.98 Å, 4 La at 3.22 Å and 5 Pd (1 at 3.39 and 4 at 3.52 Å)", "Pd3": "8 Y (4 at 3.03 and 4 at 3.05 Å) and 6 Pd (1 at 3.39, 1 at 3.46 and 4 at 3.52 Å)"}, "lowest_mixture_of_other_formulas": [{"formula": "YPd", "space_group": "Cmcm", "share_of_atoms": 0.8, "formation_energy_eV_per_atom": -0.921, "structure_is_from": "the Materials Project"}, {"formula": "LaPd", "space_group": "Cmcm", "share_of_atoms": 0.2, "formation_energy_eV_per_atom": -0.844, "structure_is_from": "the Materials Project"}], "energy_above_that_mixture_meV_per_atom": 43}, "notes_on_the_results": {"notes": ["No lower state came from starting with parallel spins."]}, "run_times": {"relaxation_and_ground_state": ["The learned potential PET-MAD, first guess at the structure, which DFT may not use (10 atoms): 11 s on 4 vCPUs (AMD EPYC).", "r²SCAN single point, 5 runs (10 atoms): from 14 s (50 k-points, spin-polarised) to 27 s (392 k-points) on 4 vCPUs (AMD EPYC), summing to 1.7 min.", "r²SCAN relaxation (10 atoms, 256 k-points, 5 steps): 18 s on 16 vCPUs (AMD EPYC).", "r²SCAN single point with band energies (10 atoms, 256 k-points, bands at 130 k-points): 12 s on 16 vCPUs (AMD EPYC).", "Together these used 15 vCPU-minutes."]}}